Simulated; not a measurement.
{"formula": "ScRh4Zn3", "space_group": "R-3m", "property": "optical response and colour of a metal", "method": {"name": "r²SCAN", "program": "dft", "known_error": "In our tests on 21 metals, its reflectance near 633 nm missed the measured one by 4 percentage points in the median, but by 19 to 28 in copper, TiN and AuAl₂, and in an earlier test by 38 in VN."}, "notes": ["The spectrum is that of independent particles, without local fields or spin–orbit coupling. The free electrons' damping isn't calculated, but taken as 0.1 eV. The transitions between bands are smeared by 0.1 eV, and their lifetimes, which would smooth peaks and dips, are left out.", "A reflectance is a flat surface's at normal incidence, and the colour is that of its mirror reflection in daylight. They and ε are means over polarisations. The film is free-standing and has that mean ε, and the sunlight is AM1.5G. The sphere is far smaller than the wavelength, and a value for a range is a mean over photon energy.", "The lowest plasmon is taken as the first energy at which ε₁ rises through zero with an ε₂ under 2, or under 5 if that zero is sharp."], "structure": {"cell": {"a": 4.297, "c": 21.008}, "sites": [["Sc", "3a", 0, 0, 0], ["Rh", "6c", 0, 0, 0.1276], ["Rh", "6c", 0, 0, 0.3779], ["Zn", "3b", 0, 0, 0.5], ["Zn", "6c", 0, 0, 0.2503]], "relaxed_in": "r²SCAN", "starting_structure": "a calculated one from the Alexandria database"}, "values": {"unscreened_plasma_energy_of_free_electrons_eV": 5.38, "least_unscreened_plasma_energy_over_polarisations_eV": 5.22, "polarisation_of_plasmon_and_onset": "none, as they are those of the mean ε", "lowest_plasmon_eV": null, "interband_onset_eV": null, "reflectance_percent": {"450 nm": 47, "550 nm": 50, "633 nm": 51, "650 nm": 51}, "permittivity_at_633_nm": {"ε1": 0.02, "ε2": 17}, "interband_ε2": {"0.5 eV": 59, "0.75 eV": 27, "1 eV": 18, "1.25 eV": 19, "1.5 eV": 17, "2 eV": 17, "3 eV": 14, "5 eV": 9.1}, "colour_CIELAB": {"L*": 76, "a*": 2, "b*": 3, "C*": 4}, "sunlight_absorbed_by_an_opaque_piece_percent": 41, "daylight_through_a_10_nm_film_percent": 29, "width_of_hyperbolic_range_eV": 0.0, "absorption_of_a_small_sphere_in_water_um2_per_um3": {"400 to 700 nm": 16, "700 to 1350 nm": 7.0}, "mean_interband_ε2_from_800_to_2500_nm": 24}, "ground_state": {"method": "r²SCAN", "program": "dft", "energy_above_hull_meV_per_atom": 3, "magnetic_order": "none"}, "notes_on_the_results": {"notes": ["The free electrons' plasma energy is 5.38 eV (5.5 across c and 5.2 along c). The mean ε₁ first rises through zero at 1.89 eV, but with an ε₂ of 17 that is too damped to count as a plasmon. The mean ε has no plasmon up to 24 eV.", "The mean ε₂ of the transitions between bands is already over 1 at 0.3 eV, the lowest energy that is looked at, so no onset is given.", "At 633 nm, by axis, ε is 0.28 + 17i across c and −0.49 + 18i along c.", "The absorption of a small sphere of it in water has no strong, clear peak between 0.5 and 5 eV, but rises to 58 μm² per μm³ by 5 eV. The sphere's plasmon needs ε₁ near −3.5 and a small ε₂.", "From 2.69 eV to 3.73 eV, ε₁ is negative for one polarisation and positive for another, and that is the widest of several such stretches. But to count as hyperbolic it has to be larger in size than ε₂ in both, and no such range is 0.05 eV wide. Within that stretch it comes nearest at 3.19 eV, where ε is −1.9 + 13i across c and 2.2 + 15i along c."]}, "run_times": {"this_property": ["r²SCAN single point with independent-particle optics (8 atoms, 500 k-points, 120 bands, k·p interpolation between the k-points): 76 s on 4 vCPUs (AMD EPYC)."]}}